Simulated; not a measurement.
{"formula": "Y3Cu2In3", "space_group": "P-62m", "property": "relaxed structure and formation energy", "method": {"name": "r²SCAN", "program": "dft", "known_error": "On alloys and other crystals with few anions or none in our tests, it missed measured formation enthalpies by 0.05 eV per atom and volumes by 1.5% on average. Its competing phases and elements may have used any of our builds. Put on one zero, their energies agreed within 0.13 meV per atom in nine of ten, but about one magnetic run in fifty ended in another state."}, "notes": ["A learned potential took the relaxation's first steps, and DFT finished it. No distortion of lower symmetry was looked for, except any that an order of spins or orbitals brings, so the crystal may be unstable against one.", "The hull is built from a list of measured and predicted phases of these elements, in the same method. Most of those were relaxed by a learned potential and then loosely by DFT, which in a few left the potential's cell as it was.", "In our tests the cohesive energies of 22 transition metals missed by 0.4 eV per atom on average, and a compound carries its elements' errors in proportion.", "The states at the Fermi level are averaged over about 0.1 eV.", "The formation energy is relative to hcp Y (ferromagnetic in r²SCAN, unlike the real metal; the moments lower that metal by about 40 meV per Y atom), fcc Cu and tetragonal In.", "Our list of phases has no other structure of this formula, so none was compared."], "structure": {"cell": {"a": 7.477, "c": 3.78}, "sites": [["Y", "3f", 0.4105, 0, 0], ["Cu", "2d", "1/3", "2/3", 0.5], ["In", "3g", 0.7582, 0, 0.5]], "relaxed_in": "r²SCAN", "before_relaxation": {"source": "a calculated one from the Alexandria database", "space_group": "P-62m", "cell": {"a": 7.577, "c": 3.754}, "sites": [["Y", "3f", 0.4101, 0, 0], ["Cu", "2d", "1/3", "2/3", 0.5], ["In", "3g", 0.7572, 0, 0.5]]}}, "values": {"formation_energy_eV_per_atom": -0.481, "energy_above_hull_meV_per_atom": 49, "cohesive_energy_eV_per_atom": 3.9, "band_gap_eV": 0.0, "states_at_fermi_level_per_eV_per_atom": 0.52, "unenhanced_sommerfeld_coefficient_mJ_per_K2_per_mol_of_atoms": 1.24, "density_g_per_cm3": 6.7, "volume_Å3_per_atom": 22.88, "magnetic_order": "none", "dimensions_of_bonding": 3, "is_polar": false, "nearest_neighbours_Å": {"Cu–In": 2.9, "Y–Cu": 2.95}, "neighbours": {"Y": "4 Cu at 2.95 Å and 6 In (2 at 3.21 and 4 at 3.27 Å)", "Cu": "3 In at 2.90 Å and 6 Y at 2.95 Å", "In": "2 Cu at 2.90 Å, 2 In at 3.13 Å and 6 Y (2 at 3.21 and 4 at 3.27 Å)"}, "shortest_distances_of_other_pairs_Å": {"Y–Y": 3.78, "Cu–Cu": 3.78}, "lowest_mixture_of_other_formulas": [{"formula": "YCuIn", "space_group": "P-62m", "share_of_atoms": 0.75, "formation_energy_eV_per_atom": -0.5, "structure_is_from": "the Materials Project"}, {"formula": "YIn", "space_group": "Cmcm", "share_of_atoms": 0.25, "formation_energy_eV_per_atom": -0.621, "structure_is_by_analogy": true}], "energy_above_that_mixture_meV_per_atom": 49}, "notes_on_the_results": {"notes": ["The YIn in the mixture lies 17 meV per atom below a measured form, which is in space group Pm-3m (COD 1539397).", "The relaxed crystal is itself among the listed phases, one from Alexandria.", "No lower state came from starting with parallel or opposed spins."]}, "run_times": {"relaxation_and_ground_state": ["The learned potential PET-MAD, first guess at the structure, which DFT may not use (8 atoms): 11 s on 4 vCPUs (AMD EPYC).", "r²SCAN single point, 11 runs: from 8 s (8 atoms, 225 k-points, light settings) to 38 s (16 atoms, 5×5×5 k-mesh, spin-polarised, light settings) on 4 vCPUs (AMD EPYC), summing to 3.5 min.", "r²SCAN single point, 3 runs (16 atoms, spin-polarised, light settings): from 14 s (5×5×5 k-mesh) to 25 s (162 k-points) on 16 vCPUs (AMD EPYC), summing to 63 s.", "r²SCAN relaxation (8 atoms, 250 k-points, 5 steps): 26 s on 4 vCPUs (AMD EPYC).", "r²SCAN single point with band energies (8 atoms, 297 k-points, bands at 128 k-points): 30 s on 4 vCPUs (AMD EPYC).", "Together these used 35 vCPU-minutes."]}}